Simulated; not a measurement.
{"fragment": "Ru(acac)(CO)", "formula": "RuC6H7O3", "abbreviations": {"acac": "acetylacetonate, C5H7O2"}, "face": "Ru(10-15)", "about": "Part of a network of reactions for the thermal atomic layer deposition of Ru on itself. The slab was cut from the crystal at rev-vdW-DF2's lattice (a = 2.711, c = 4.276 Å), and is 7.2 Å thick, with its lowest 50% of atoms held. It has narrow (0001) terraces, between steps of both close-packed sorts. In rev-vdW-DF2's tests of this slab with Cl, CO and an adatom, a finer k-mesh than the energies' moved an energy of adsorption by up to 0.01 eV (0.6%), a wider cell (where the site was the same) by 0.01 eV (0.6%), and more held layers by 0.13 eV (7.0%), where the percentages are of those energies' mean size.", "method": "Plane-wave PAW DFT. rev-vdW-DF2 made the structures and vibrations, from starts that learned potentials proposed, and r²SCAN+rVV10, optB88-vdW and RPBE are single points on those structures. optB88-vdW is close kin to rev-vdW-DF2, so their agreement shows little, and RPBE has no dispersion, so it binds large fragments too weakly. A star marks what is adsorbed. Each fragment is alone in its cell on a clean face, where a film that grows is crowded and rough. Energies are electronic, with no zero-point energy unless they say so. The slab is Ru100, with its lowest 50 atoms held, in a cell of 1.69 nm² by 25 Å, with a dipole correction. Its k-mesh is 2×2 shifted for structures and 2×2 shifted for energies, which are extrapolated from a Gaussian smearing of 0.2 eV. Each energy had a search for lower electronic states. rev-vdW-DF2's also tested for a magnet, and the other methods have spin only where it found one. Free molecules and solids were relaxed in rev-vdW-DF2 too, in cells and meshes of their own, and each method has one cutoff for them and the slab. Atoms count as bonded within 1.22 times the sum of their covalent radii plus 0.1 Å, and hollows of different stacking aren't told apart. Wavenumbers are with the slab held still, so by the reduced mass the stretch of a bond to one of its atoms is too low, by up to about half where that atom is much the lighter.", "search": "The learned potential PET-MAD relaxed 112 starts, which were made by docking it at random sites. It then tried 96 changes to the lowest. Another learned potential relaxed 144 more starts. DFT relaxed 4 of the proposed structures.", "known_errors": ["Against 9 binding energies of H, O and small molecules on Ru, Rh and Ir, derived from measurements, the mean absolute error was 0.33 eV (29% of the mean size) in rev-vdW-DF2, 0.49 (43%) in r²SCAN+rVV10, 0.33 (29%) in optB88-vdW and 0.29 (25%) in RPBE. In rev-vdW-DF2, all of them were too strong. RPBE's error is mostly that of NH₃ and two alkanes, which it binds too weakly or not at all. In rev-vdW-DF2, 7 differences between them of over 0.2 eV (0.61 on average) were 25% off, and 100% had the right sign. So rev-vdW-DF2 missed our pass mark (0.2 eV and 25%, with differences under 50% off and 85% right in sign). Trends between faces are barely tested. No measured case had a halogen, a precursor or a large ligand, or was on Mo or a compound.", "In all 26 whole reactions that were checked against tabulated enthalpies (of metal halides, carbonyls and RuO₄), all four methods put the way from the gaseous precursor to the film too far uphill, by a mean 1.6 to 1.9 eV a molecule (47% to 57% of the mean size). Their spread doesn't show this error, and how it's shared among the steps is unknown.", "A random 75 early fragments were searched again, about three times as hard and from another seed. In rev-vdW-DF2 that found a state over 0.1 eV lower (3% of a mean formation energy) in 6 of them, by at most 0.8 eV. The larger ones among them had had about 50 to 65 starts on PET-MAD, where later ones have 112."], "first_starts_that_became_something_else_on_PET-MAD": {"Ru(acac)* + CO*": 2, "Ru(CH3C(O)CC(CH3)O)(CO)* + H*": 1, "Ru(CO)* + acac*": 1}, "formation_energy_eV": {"reaction": "Ru(solid) + 6 CH4(g) + 3 H2O(g) → Ru(acac)(CO)* + 11.5 H2(g)", "rev-vdW-DF2": 4.12, "r²SCAN+rVV10": 4.59, "optB88-vdW": 3.92, "RPBE": 6.88, "range": "2.96 eV, 61% of their mean size (0.67 eV without RPBE)", "signs": "agree"}, "in_rev-vdW-DF2": {"bonded": "Ru to 5 Ru; C to 1 Ru (×2); O to 1 Ru (×2); C to 2 Ru", "bonds_to_the_slab_Å": {"Ru1–Ru(s)": [2.49, 2.5, 2.64, 2.65, 2.65], "C6–Ru(s)": [2.25], "O7–Ru(s)": [1.96], "C8–Ru(s)": [2.25], "O15–Ru(s)": [2.21], "C16–Ru(s)": [2.22, 2.31]}, "own_bonds_Å": {"C2–C6": 1.51, "C6–O7": 1.35, "C6–C8": 1.46, "C8–C10": 1.41, "C10–C11": 1.49, "Ru1–O15": 2.11, "C10–O15": 1.32, "Ru1–C16": 1.99, "C16–O17": 1.19}, "bader_charge_e": -0.92, "bader_charges_e": {"Ru1": 0.34, "C2": 0.02, "C6": 0.51, "O7": -0.99, "C8": -0.12, "C10": 0.65, "C11": 0.0, "O15": -1.09, "C16": 0.59, "O17": -1.07}, "work_function_eV": {"clean": 4.87, "with_it": 4.7}, "d_band_centre_of_the_bonded_atoms_when_clean_eV": -1.42, "largest_move_of_a_slab_atom_Å": 0.15, "wavenumbers_cm-1": "53 75 76 93 117 118 141 149 156 168 193 195 215 249 261 280 307 335 377 402 419 477 511 585 610 808 843 889 968 987 988 1000 1110 1202 1233 1314 1344 1345 1400 1404 1415 1419 1452 1729 2907 2917 2960 2989 3022 3047 3069", "poses_and_their_eV_above_it_on_the_structures_mesh": [["Ru to 5 Ru; C to 1 Ru (×2); O to 1 Ru (×2); C to 2 Ru", 0.0], ["Ru to 5 Ru; C to 1 Ru (×3); O to 1 Ru (×2)", 0.26]], "structure_Å": "Ru1 0.00 0.00 0.55; C2 -5.21 -3.46 2.51; H3 -6.15 -3.26 1.96; H4 -4.96 -4.53 2.39; H5 -5.39 -3.25 3.58; C6 -4.11 -2.55 2.00; O7 -4.44 -1.24 1.97; C8 -2.74 -2.98 2.25; H9 -2.62 -3.92 2.80; C10 -1.56 -2.22 2.09; C11 -0.26 -2.68 2.67; H12 -0.33 -3.68 3.11; H13 0.05 -1.96 3.44; H14 0.52 -2.67 1.89; O15 -1.56 -1.05 1.50; C16 1.49 0.73 1.65; O17 1.92 1.00 2.72; Ru(s) -0.73 1.24 -1.50; Ru(s) 0.63 -1.29 -1.49; Ru(s) -2.09 -1.11 -0.65; Ru(s) 1.28 2.23 -0.10; Ru(s) 2.56 -0.13 -0.09; Ru(s) -3.25 -3.40 0.10; Ru(s) -4.61 -0.93 0.05"}, "run_times": ["a search for a fragment's poses with the learned potential PET-MAD (117 atoms): 1,190 s on 16 vCPUs (AMD EPYC).", "relaxations with a learned potential, and not DFT (117 atoms): 60 s on one shared H100.", "rev-vdW-DF2 relaxation of a slab, 5 runs (100 to 117 atoms): 60 to 1,513 s each on 16 vCPUs (AMD EPYC, Intel Xeon).", "rev-vdW-DF2 single point on a slab, with a search for lower electronic states, 3 runs (100 to 117 atoms): 44 to 722 s each on 16 vCPUs (AMD EPYC).", "r²SCAN+rVV10 single point on a slab, with a search for lower electronic states, 2 runs (100 to 117 atoms): 226 to 513 s each on 16 vCPUs (AMD EPYC, Intel Xeon).", "optB88-vdW single point on a slab, with a search for lower electronic states, 2 runs (100 to 117 atoms): 54 to 123 s each on 16 vCPUs (AMD EPYC, Intel Xeon).", "RPBE single point on a slab, with a search for lower electronic states, 2 runs (100 to 117 atoms): 59 to 80 s each on 16 vCPUs (Intel Xeon).", "rev-vdW-DF2 force constants of an adsorbate by finite differences in the DFT code, 3 runs (117 atoms): 2,336 to 3,490 s each on 16 vCPUs (Intel Xeon)."]}